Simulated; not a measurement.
{"material": "amorphous Ta₇₇Ti₁₆Nb₇ oxide", "nominal_atomic_percent": {"Nb": 2.05, "O": 70.76, "Ta": 22.51, "Ti": 4.68}, "how_its_cells_were_made": "The learned potential PET-MAD-S 1.6 cooled 6 melts of about 98 atoms (starting temperature 3700 to 4400 K) at 80 to 97 K/ps, with its pressure corrected to DFT's, to 45% of their starting temperature, and then to 300 K in a few ps. VASP, in r²SCAN+rVV10 without spin, then relaxed each glass's atoms and volume at 0 K. Springs kept the hot anions from pairing. So fast a quench leaves more disorder than a real glass has, and the composition may really crystallise or unmix.", "cell": "Number 5 of 6. One cell's values scatter about the glass's.", "atoms_in_the_cell": {"Nb": 2, "O": 68, "Ta": 22, "Ti": 4}, "structure": {"method": "A learned potential's quench, last relaxed in r²SCAN+rVV10 by our DFT code.", "cubic_cell_side_angstrom": 10.813, "positions_angstrom": {"Nb": [[6.07, 7.35, 9.12], [9.85, 4.31, 8.84]], "O": [[4.44, 2.64, 9.69], [9.97, 1.82, 10.6], [4.36, 8.01, 10.18], [5.17, 1.0, 2.0], [6.98, 4.36, 5.51], [3.05, 4.47, 7.76], [9.42, 6.33, 2.02], [4.71, 0.0, 10.41], [10.1, 8.51, 0.47], [6.82, 1.45, 9.47], [7.1, 1.4, 6.37], [6.67, 6.8, 3.76], [0.62, 3.52, 9.23], [7.09, 2.18, 4.01], [1.66, 6.65, 7.84], [7.58, 8.23, 9.93], [1.89, 8.15, 10.51], [10.75, 4.83, 7.03], [4.96, 10.61, 6.45], [4.9, 3.26, 3.99], [4.81, 3.25, 1.17], [9.45, 3.22, 5.19], [2.58, 4.07, 2.85], [2.9, 1.4, 3.23], [2.31, 4.81, 5.29], [0.12, 8.51, 8.35], [9.97, 0.67, 6.09], [9.66, 2.89, 2.03], [8.78, 6.28, 5.92], [8.03, 10.12, 2.17], [2.22, 2.54, 0.37], [5.61, 3.27, 7.48], [7.07, 7.94, 1.69], [9.26, 4.59, 10.62], [0.41, 6.65, 5.28], [0.0, 10.8, 1.51], [3.03, 5.35, 10.33], [8.82, 2.85, 8.29], [3.13, 7.86, 5.9], [3.22, 9.45, 8.33], [1.17, 2.65, 5.06], [3.24, 10.12, 4.51], [6.75, 6.41, 7.66], [2.31, 1.65, 8.41], [7.26, 1.97, 1.18], [0.88, 8.12, 2.59], [1.44, 10.21, 6.48], [4.38, 5.78, 1.84], [10.76, 5.01, 3.5], [9.65, 8.63, 6.31], [4.9, 5.79, 5.73], [9.08, 8.23, 3.8], [6.11, 8.99, 8.08], [9.52, 0.9, 3.45], [4.24, 6.72, 8.13], [6.26, 6.12, 10.67], [1.7, 10.69, 10.4], [7.65, 10.38, 4.84], [1.06, 4.82, 1.01], [6.99, 4.51, 2.23], [2.98, 9.69, 1.5], [5.43, 9.44, 3.26], [10.6, 0.59, 8.65], [8.53, 10.72, 10.71], [8.36, 10.47, 7.88], [3.88, 2.29, 5.99], [6.72, 8.36, 5.64], [9.48, 6.23, 8.57]], "Ta": [[3.94, 10.55, 2.8], [8.74, 1.43, 5.0], [7.21, 8.87, 3.58], [0.22, 4.28, 5.24], [5.95, 2.84, 5.68], [10.42, 7.02, 7.14], [8.66, 1.09, 9.16], [3.22, 9.65, 6.35], [5.52, 1.62, 0.05], [2.79, 6.91, 9.4], [2.91, 2.89, 4.28], [6.96, 6.29, 5.71], [1.12, 1.64, 9.89], [3.05, 4.18, 1.05], [10.46, 7.09, 3.49], [3.26, 6.01, 6.44], [10.13, 4.61, 1.5], [10.54, 10.02, 7.26], [3.78, 2.84, 7.93], [6.76, 10.06, 6.66], [9.2, 1.0, 1.57], [6.17, 6.14, 1.77]], "Ti": [[3.32, 9.66, 10.14], [6.24, 2.86, 2.54], [8.33, 8.92, 0.57], [0.83, 9.23, 1.02]]}}, "density": {"method": "The volume that VASP's r²SCAN+rVV10 gave after the learned potential's quench.", "known_error": "It was 4% from the measured density (root mean square) in 45 oxide glasses and dense films.", "g_per_cm3": 7.15}, "thermal_conductivity": {"method": "Calculated by the harmonic theory of Allen and Feldman, in r²SCAN+rVV10 without spin, by our plane-wave PAW DFT code. That relaxed the cell's atoms again at its volume, to 0.003 eV/Å, and found its force constants by perturbation theory, at 500 eV and Γ. They were interpolated to 4×4×4 wavevectors, with the long-ranged forces of the Born charges. A mode's diffusivity sums its couplings to the others by the heat flux, and we gave that sum's delta function a Gaussian's standard deviation of 1.2 meV, which is four spacings of the lower half of the modes. The modes have Bose–Einstein statistics, and the structure is frozen at every temperature. Anharmonicity, the long free paths of sound waves, any electrons' heat and a film's interfaces are left out.", "known_error": "It usually reads low, and it failed its check on films. For about 55 bulk oxide glasses at room temperature, it gave a median 0.8 of the measured value, and 0.65 to 1.1 for eight in ten. About a quarter of those were measured as diffusivities, which we multiplied by our own heat capacities. For 19 oxide and nitride films the median was 0.8 too, but that range was 0.5 to 1.6, and it predicted the changes between one laboratory's films no better than assuming none. In–Zn and In–Ga–Zn oxides read 0.45 to 0.75, and no oxide of Hf or Zr could be checked. Other temperatures are nearly unchecked, and the cold values can be much lower still, as Si₃N₄'s was at 100 K.", "at_300_k_w_per_m_k": 0.788, "along_x_y_and_z_at_300_k_w_per_m_k": [0.767, 0.774, 0.823], "by_temperature_w_per_m_k": {"100 K": 0.394, "150 K": 0.54, "200 K": 0.648, "250 K": 0.728, "300 K": 0.788, "400 K": 0.867, "500 K": 0.914, "600 K": 0.943}}, "dielectric_response": {"method": "Perturbation theory in r²SCAN+rVV10 by our DFT code, on a shifted 2×2×2 mesh, with the ions' part from the harmonic modes at Γ. One soft mode can dominate that part in a cell.", "known_error": "These weren't themselves checked against measurements. In 356 oxide cells both constants were a median 2% above those of a method in VASP, whose static constant erred by about 25% against measured oxides. That one was 1.6 to 1.8 times too high for five of nine films with much La or Zr, and only 0.4 to 0.6 of the four highest measured constants, those of Nb₂O₅, SrTa₂O₆, LaLuO₃ and a bismuth borate.", "electronic_dielectric_constant": 4.7, "static_dielectric_constant": 25.9, "mean_born_charges_e": {"Nb": 6.62, "O": -2.6, "Ta": 6.42, "Ti": 5.52}}, "run_times": ["r²SCAN+rVV10 relaxation, perturbation theory with a field and Allen–Feldman sums in our DFT code (96 atoms): 452 s on 16 vCPUs (AMD EPYC)."]}